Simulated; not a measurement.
{"title": "Ni dissolved in β-Ta", "series": ["Guests in β-Ta, between the sites", "Guests in β-Ta, on the host's site", "Ni in elemental metals, between the sites", "Ni in elemental metals, on the host's site"], "method": "Plane-wave PAW DFT in our DFT code, in a neutral periodic cell of the ideal crystal, of fixed size, at 0 K, with no zero-point energy or spin–orbit coupling. The learned potential PET-OMat-S 1.0 proposed starting structures, and gives none of the values. r²SCAN relaxed them with quicker settings: a 2×2×2 k-mesh, a smearing of 0.2 eV, coarser grids, larger cores for a host's late metals, and plane waves that fade out around 390 eV. r²SCAN's energies are single points at those structures, on a 5×5×5 mesh (interpolated from a coarser one) with that cutoff at 510 eV and a search for lower electronic and magnetic states, and are extrapolated from a smearing of 0.1 eV to none. PBEsol, RPBE and optB86b-vdW gave single points on the coarse mesh, with spin only where r²SCAN has moments and with those structures stretched to each one's own lattice, and take r²SCAN's correction for the mesh. Tantalum has 13 valence electrons.", "definitions": "A solution energy is that of putting one guest atom in the crystal, and is positive where that costs energy. The guest comes from face-centred cubic Ni, whose atoms' moments, in μB, are 0.7 in r²SCAN, 0.6 in PBEsol, 0.7 in RPBE and 0.6 in optB86b-vdW. A removed host atom joins the host. A relaxation volume is by how much the defect would swell the crystal at a fixed shape (which the bulk modulus also assumes), from the cell's pressure. The strain energy is roughly what that swelling would take off the solution energy, and hasn't been taken off. A route's highest saddle includes the making of any vacancy, and so is its activation energy in equilibrium, along its easiest direction. Routes and sites that aren't listed aren't compared, and may be lower.", "known_errors": "These solution energies haven't been checked against measurements. Fast diffusers' activation energies in Ti and Zr were on average 24% off the measured ones. That misses our mark for the values. In tests, a final mesh 1.6 times as dense moved 9 solution energies by 0.03 eV on average (0.9% of their size, and 0.06 eV at most). Cells of twice the size moved 15 solution energies by 0.05 eV on average (1.4% of their size, and 0.19 eV at most). VASP in our DFT code's place moved 9 solution energies by 0.01 eV on average (0.3% of their size, and 0.03 eV at most).", "doubts": ["Some of these results are doubtful; see the notes after them."], "host": {"name": "β-Ta", "structure": "σ type (the β phase)", "space_group": "P4_2/mnm (136)", "r²SCAN lattice constants, Å": [10.209, 10.209, 5.304], "r²SCAN bulk modulus, GPa": 203, "supercell": "120 sites, at least 14.44 Å from their images"}, "sites": {"on the Ta site": {"solution energy, eV": {"r²SCAN": -0.3, "PBEsol": -0.44, "RPBE": -0.36, "optB86b-vdW": -0.44}, "agreement": "r²SCAN, PBEsol, RPBE and optB86b-vdW put it from -0.44 to -0.30 eV, a spread of 47% of r²SCAN's value.", "in r²SCAN": {"guest's nearest atoms' distances, Å": {"Ta": [2.6, 2.67, 2.79, 2.79, 2.84, 2.86, 2.94, 2.94, 2.94, 2.94, 3.11, 3.11]}, "guest's Bader charge, e": -1.11, "guest's Bader volume, Å³": 16.2, "guest's moment, μB": 0.0, "relaxation volume, Å³": -9.1, "those distances in the perfect crystal, Å": {"Ta": [2.75, 2.79, 2.86, 2.89, 2.9, 2.9, 2.95, 2.95, 2.98, 2.98, 3.12, 3.12]}, "guest's distance from the site, Å": 0.06, "largest move of a host atom, Å": 0.13, "strain energy of the fixed cell, eV": 0.02, "atoms around the guest (x y z from it, Å)": "Ta 0.67 -2.51 0.00; Ta -1.92 -1.86 0.00; Ta 0.32 1.14 2.53; Ta 0.32 1.14 -2.53; Ta -0.61 2.77 0.00; Ta 1.95 2.10 0.00; Ta -2.55 0.68 1.30; Ta -2.54 0.68 -1.30; Ta 2.54 -0.70 -1.31; Ta 2.54 -0.70 1.31; Ta -0.39 -1.54 2.68; Ta -0.39 -1.54 -2.68", "each Wyckoff site's energy over the lowest, with the quicker settings, eV": [["2a", 0.25], ["4f", 1.95], ["8i", 1.0], ["8i", 0.0], ["8j", 1.11]]}}, "added, as an interstitial": {"solution energy, eV": {"r²SCAN": 1.42, "PBEsol": 1.38, "RPBE": 1.4, "optB86b-vdW": 1.33}, "agreement": "r²SCAN, PBEsol, RPBE and optB86b-vdW put it from 1.33 to 1.42 eV, a spread of 6% of r²SCAN's value.", "in r²SCAN": {"form": "The guest lies off the sites, 1.75 Å from the nearest.", "guest's nearest atoms' distances, Å": {"Ta": [2.24, 2.33, 2.33, 2.52, 2.53]}, "guest's Bader charge, e": -1.41, "guest's Bader volume, Å³": 15.2, "guest's moment, μB": 0.0, "relaxation volume, Å³": 12.7, "atoms around the guest (x y z from it, Å)": "Ta 1.59 -1.57 0.00; Ta -1.24 1.26 -1.51; Ta -1.24 1.26 1.51; Ta -1.42 -2.08 0.00; Ta 2.09 1.44 0.00; Ta -0.35 -1.57 2.60; Ta -0.35 -1.57 -2.60; Ta 1.59 0.36 2.60; Ta 1.59 0.36 -2.60; Ta -3.46 0.13 0.00; Ta -0.11 3.49 0.00", "strain energy of the fixed cell, eV": 0.05}}}, "compared": {"lowest of these sites": {"r²SCAN": "Ta site", "PBEsol": "Ta site", "RPBE": "Ta site", "optB86b-vdW": "Ta site"}, "each route's highest saddle over the guest on its lowest site, eV": {"as an interstitial": {"r²SCAN": 2.78, "PBEsol": 2.86, "RPBE": 2.73, "optB86b-vdW": 2.78}}}, "notes_on_the_results": {"doubts": ["The route as an interstitial has doubts, which its own record lists."]}, "run_times": ["r²SCAN relaxation of the perfect supercell, in our DFT code (120 atoms): 214 s on 16 vCPUs (AMD EPYC).", "r²SCAN single points at the full cutoff, on the fine mesh with a search for lower electronic states, and on the coarse mesh, in our DFT code, 2 runs (120 to 121 atoms): 2,134 to 5,437 s each on 16 vCPUs (AMD EPYC, Intel Xeon).", "single points in PBEsol, RPBE, optB86b-vdW, in our DFT code, 3 runs (120 to 121 atoms): 273 to 2,018 s each on 8 vCPUs (AMD EPYC, AMD EPYC 9755).", "relaxations of a reference crystal or molecule in each functional, in our DFT code, 6 runs (1 to 30 atoms): 5 to 160 s each on 8 vCPUs (AMD EPYC).", "a search for single sites' forms with the learned potential PET-OMat-S 1.0, which only proposes structures (120 atoms): 185 s on 4 vCPUs (AMD EPYC).", "r²SCAN relaxations of one site, in our DFT code (120 atoms): 1,803 s on 8 vCPUs (AMD EPYC).", "r²SCAN single points at the full cutoff, on the fine mesh with a search for lower electronic states, and on the coarse mesh, in our DFT code, 5 runs (120 to 121 atoms): 896 to 2,182 s each on 32 vCPUs (AMD EPYC, AMD EPYC 9755, Intel Xeon).", "a search for forms and paths with the learned potential PET-OMat-S 1.0, which only proposes structures (121 atoms): 612 s on 8 vCPUs (AMD EPYC).", "a stretch of the search for the lowest path, which is many r²SCAN relaxations and elastic bands, in our DFT code, 10 runs (121 atoms): 2,156 to 6,004 s each on 16 vCPUs (AMD EPYC, Intel Xeon)."]}